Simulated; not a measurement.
{"formula": "KY(TeO3)2", "space_group": "Pnma", "property": "band gap", "method": {"name": "HSE06, without phonons or spin–orbit coupling, but for the values that name the coupling", "program": "dft", "known_error": "In our tests on crystals other than halides to which it gave 4 to 6 eV, HSE06 missed 14 measured band gaps by 0.4 eV on average, nearly always too narrow, and 28 edges of absorption by as much, either way."}, "notes": ["The change that spin–orbit coupling makes to the gap is from HSE06 made self-consistent with it."], "structure": {"cell": {"a": 13.617, "b": 6.013, "c": 8.601}, "sites": [["K", "4c", 0.1277, 0.25, 0.002], ["Y", "4c", 0.4086, 0.25, 0.7882], ["Te", "4c", 0.1975, 0.25, 0.5055], ["Te", "4c", 0.4205, 0.25, 0.2205], ["O", "4c", 0.3318, 0.25, 0.5534], ["O", "4c", 0.4791, 0.25, 0.0242], ["O", "8d", 0.0099, 0.5135, 0.8065], ["O", "8d", 0.2012, 0.0106, 0.368]], "relaxed_in": "r²SCAN", "starting_structure": "a measured one from the Crystallography Open Database"}, "values": {"band_gap_eV": 4.23, "gap_type": "direct", "valence_top_at": "Γ", "conduction_bottom_at": "Γ", "least_direct_gap_eV": 4.23, "band_gap_with_spin_orbit_eV": 4.23, "least_direct_gap_with_spin_orbit_eV": 4.23}, "ground_state": {"method": "r²SCAN", "program": "dft", "energy_above_hull_meV_per_atom": 0, "band_gap_eV": 3.45, "band_gap_with_spin_orbit_eV": 3.44, "magnetic_order": "none"}, "run_times": {"this_property": ["HSE06 single point with band energies (40 atoms, 8 k-points, bands at 4 k-points): 53 s on 16 vCPUs (AMD EPYC).", "HSE06 single point (40 atoms, 6 k-points): 23 s on 16 vCPUs (AMD EPYC).", "HSE06+SOC single point (40 atoms, 6 k-points): 90 s on 32 vCPUs (AMD EPYC).", "Together these used 68 vCPU-minutes."]}}